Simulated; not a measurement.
{"formula": "C2H6KN4O4P", "space_group": "Fdd2", "property": "surface energy and band edges", "of": {"face": "(0 1 0)", "termination": "H (out of NH), with NH (out of NH2) at 0.84 Å, CO at 1.99 Å, O at 2.13 Å, H (out of NH2) at 2.84 Å, NH at 3.13 Å, KP at 3.39 Å, N (out of NH) at 3.66 Å and NH2 at 3.96 Å beneath it as cut"}, "method": {"name": "r²SCAN+rVV10 on a slab, with HSE06 for the band edges that are marked so", "program": "dft", "known_error": "In our tests on ten faces, ionisation energies were on average 0.4 eV off in HSE06 and 0.8 in r²SCAN, and up to 1.1 and 1.7 too low (MgO), and seven faces' affinities 0.3 and 0.4 eV off on average, and up to 0.9 and 1.2; the surface energy is untested."}, "notes": ["The cut isn't flat, but goes round some atoms.", "The cut breaks 7.1 K–O (2.92 to 2.93 Å) bonds per nm², besides 10.7 H···O (1.82 to 1.86 Å) hydrogen bonds, for the two new faces together.", "The slab is bare and stoichiometric. A learned potential (PET-OMat) chose its cut and starting positions, from which r²SCAN+rVV10 relaxed it, with its middle held. A reconstruction may have been missed.", "The remaining notes are on the crystal's structure and ground state.", "The gap in r²SCAN+rVV10 is typically 20 to 30% too narrow, by our tests."], "caution": "Some of these results are doubtful; see the notes after them.", "structure": {"cell": {"a": 10.336, "b": 12.542, "c": 10.842}, "sites": [["K", "8a", 0, 0, -0.0043], ["C", "16b", 0.0821, 0.1377, 0.7138], ["P", "8a", 0, 0, 0.3133], ["O", "16b", 0.0178, 0.3607, 0.28], ["O", "16b", 0.032, 0.1003, 0.245], ["N", "16b", 0.0981, 0.2987, 0.9497], ["N", "16b", 0.1219, 0.2288, 0.6562], ["H", "16b", 0.0281, 0.2941, 0.8848], ["H", "16b", 0.0669, 0.2939, 0.679], ["H", "16b", 0.1132, 0.4796, 0.2327]], "relaxed_in": "r²SCAN+rVV10", "starting_structure": "a calculated one from the Materials Project", "slab": {"atoms": 108, "thickness_A": 18.8, "surface_cell": {"a": 7.49, "b": 7.49, "gamma": 92.7}}}, "values": {"surface_energy_J_per_m2": 0.38, "ionisation_energy_eV": 6.0, "electron_affinity_eV": 0.13, "ionisation_energy_hse06_eV": 6.69, "electron_affinity_hse06_eV": -0.28, "tensile_surface_stress_averaged_over_directions_N_per_m": -0.2, "outer_atoms_move_out_from_slab_middle_A": {"H": 0.01}}, "ground_state": {"method": "r²SCAN+rVV10", "program": "dft", "energy_above_hull_meV_per_atom": 30, "magnetic_order": "none"}, "notes_on_the_results": {"notes": ["The surface stress isn't converged with thickness: a thinner slab gives 0.1 N/m."]}, "run_times": {"this_property": ["The learned potential PET-OMat, first guess at the structure, which DFT may not use (36 atoms): 17 s on 4 vCPUs (AMD EPYC).", "The learned potential PET-OMat, screening and relaxations of candidate slabs, 5 runs: from 4.2 min (at most 128 atoms, 1 face) to 9.4 min (at most 200 atoms, 4 faces) on 16 vCPUs (AMD EPYC), summing to 32 min.", "r²SCAN+rVV10 relaxation in a fixed cell, 4 runs (cell with vacuum): from 71 s (72 atoms, 9 k-points, 9 steps) to 1.7 min (108 atoms, 4 k-points, 12 steps) on 16 vCPUs (Intel Xeon), summing to 5.6 min.", "r²SCAN+rVV10 single point, 12 runs: from 22 s (108 atoms, 6 k-points, cell with vacuum) to 3.8 min (36 atoms, 616 k-points) on 16 vCPUs, summing to 18 min.", "r²SCAN+rVV10 single point, 4 runs (36 atoms): from 36 s to 46 s (both of those: 36 k-points) on 4 vCPUs (Intel Xeon), summing to 2.7 min.", "r²SCAN+rVV10 single point with band energies, 2 runs (cell with vacuum): 89 s (108 atoms, 9 k-points, bands at 20 k-points) and 3.3 min (180 atoms, 6 k-points, bands at 14 k-points) on 16 vCPUs (Intel Xeon).", "r²SCAN+rVV10 single point with band energies, 2 runs (36 atoms, bands at 1 k-point): 19 s (16 k-points) and 25 s (3×3×3 k-mesh) on 4 vCPUs (Intel Xeon).", "HSE06 single point with band energies (36 atoms, 16 k-points, bands at 3 k-points): 36 s on 16 vCPUs (AMD EPYC).", "HSE06 single point, 2 runs (4 k-points, cell with vacuum): 64 s (72 atoms) and 2.8 min (108 atoms) on 16 vCPUs (Intel Xeon).", "Together these used 18 vCPU-hours.", "These runs were for 4 cuts of its faces together."]}}